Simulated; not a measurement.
{"formula": "K2PbO3", "space_group": "P6_3/mcm", "property": "infrared spectrum", "method": {"name": "r²SCAN, from the harmonic vibrations at Γ and the Born charges", "program": "dft", "known_error": "In our tests of r²SCAN on 200 measured infrared and Raman lines of 41 crystals, half of the frequencies were within 1.6% and nine in ten within 7%, soft ones worst, but no intensity was compared with a measurement."}, "notes": ["Only a few kinds of bond are examined in naming a mode's motion, so it may also stretch others.", "The lines are at their harmonic, transverse frequencies. Stability away from Γ wasn't calculated. Intensities are areas, averaged over directions and for a mole of the formula as it's written. A relative one has the largest as 100, and is null where symmetry forbids the line. Brackets give the direction of the field that is absorbed. Only the main shares of the kinetic energy are given.", "The values leave out spin–orbit coupling.", "The remaining notes are on the crystal's structure and ground state.", "The measured crystal that matches it was made under high pressure, and may be only metastable at normal pressure.", "The gap in r²SCAN is typically 20 to 30% too narrow, by our tests."], "caution": "The crystal's structure or ground state is in some doubt; see the notes after the results.", "structure": {"cell": {"a": 6.014, "c": 12.405}, "sites": [["K", "2b", 0, 0, 0], ["K", "6g", 0.3113, 0, 0.25], ["Pb", "4d", "1/3", "2/3", 0], ["O", "12k", 0.3867, 0, 0.6001]], "relaxed_in": "r²SCAN", "starting_structure": "a measured one from the Crystallography Open Database"}, "values": {"infrared_active_lines": 10, "strongest_line_cm-1": 283, "its_intensity_km_per_mol": 2174, "total_intensity_km_per_mol": 2975, "highest_polar_longitudinal_frequency_cm-1": 473, "lines": [{"frequency_cm-1": 36, "symmetry": "E2u", "relative_intensity": null, "raman_active": false, "kinetic_energy": "Pb 78%"}, {"frequency_cm-1": 81, "symmetry": "B1u", "relative_intensity": null, "raman_active": false, "kinetic_energy": "Pb 84%"}, {"frequency_cm-1": 89, "symmetry": "E2g", "relative_intensity": null, "raman_active": true, "kinetic_energy": "K 95%"}, {"frequency_cm-1": 90, "symmetry": "A2g", "relative_intensity": null, "raman_active": false, "kinetic_energy": "Pb 85%"}, {"frequency_cm-1": 98, "symmetry": "B1g", "relative_intensity": null, "raman_active": false, "kinetic_energy": "Pb 99%"}, {"frequency_cm-1": 102, "symmetry": "E1u (⊥ c)", "relative_intensity": 0, "raman_active": false, "kinetic_energy": "K 80%, Pb 19%"}, {"frequency_cm-1": 103, "symmetry": "A2u (∥ c)", "relative_intensity": 1, "raman_active": false, "kinetic_energy": "K 73%"}, {"frequency_cm-1": 121, "symmetry": "B1u", "relative_intensity": null, "raman_active": false, "kinetic_energy": "K 88%"}, {"frequency_cm-1": 133, "symmetry": "E1g", "relative_intensity": null, "raman_active": true, "kinetic_energy": "K 83%"}, {"frequency_cm-1": 134, "symmetry": "B2u", "relative_intensity": null, "raman_active": false, "kinetic_energy": "K 100%"}, {"frequency_cm-1": 140, "symmetry": "A2g", "relative_intensity": null, "raman_active": false, "kinetic_energy": "K 86%"}, {"frequency_cm-1": 144, "symmetry": "E2u", "relative_intensity": null, "raman_active": false, "kinetic_energy": "K 95%"}, {"frequency_cm-1": 146, "symmetry": "E2g", "relative_intensity": null, "raman_active": true, "kinetic_energy": "K 66%, Pb 30%"}, {"frequency_cm-1": 151, "symmetry": "E1u (⊥ c)", "relative_intensity": 1, "raman_active": false, "kinetic_energy": "K 91%"}, {"frequency_cm-1": 167, "symmetry": "E1g", "relative_intensity": null, "raman_active": true, "kinetic_energy": "Pb 85%"}, {"frequency_cm-1": 171, "symmetry": "E2g", "relative_intensity": null, "raman_active": true, "kinetic_energy": "Pb 66%, K 28%"}, {"frequency_cm-1": 178, "symmetry": "B1u", "relative_intensity": null, "raman_active": false, "kinetic_energy": "K 90%"}, {"frequency_cm-1": 180, "symmetry": "A1g", "relative_intensity": null, "raman_active": true, "kinetic_energy": "K 96%"}, {"frequency_cm-1": 184, "symmetry": "B2g", "relative_intensity": null, "raman_active": false, "kinetic_energy": "K 88%"}, {"frequency_cm-1": 189, "symmetry": "E2u", "relative_intensity": null, "raman_active": false, "kinetic_energy": "K 82%"}, {"frequency_cm-1": 194, "symmetry": "A2u (∥ c)", "relative_intensity": 5, "raman_active": false, "kinetic_energy": "K 91%"}, {"frequency_cm-1": 198, "symmetry": "E1u (⊥ c)", "relative_intensity": 0, "raman_active": false, "kinetic_energy": "K 92%"}, {"frequency_cm-1": 254, "symmetry": "E1g", "relative_intensity": null, "raman_active": true, "kinetic_energy": "O 95%", "motion": "stretches Pb–O"}, {"frequency_cm-1": 261, "symmetry": "E2g", "relative_intensity": null, "raman_active": true, "kinetic_energy": "O 90%", "motion": "stretches Pb–O"}, {"frequency_cm-1": 279, "symmetry": "E2u", "relative_intensity": null, "raman_active": false, "kinetic_energy": "O 84%", "motion": "stretches Pb–O"}, {"frequency_cm-1": 283, "symmetry": "E1u (⊥ c)", "relative_intensity": 100, "raman_active": false, "kinetic_energy": "O 83%", "motion": "stretches Pb–O"}, {"frequency_cm-1": 291, "symmetry": "A2u (∥ c)", "relative_intensity": 0, "raman_active": false, "kinetic_energy": "O 86%"}, {"frequency_cm-1": 292, "symmetry": "B1u", "relative_intensity": null, "raman_active": false, "kinetic_energy": "O 82%, K 16%"}, {"frequency_cm-1": 303, "symmetry": "E1g", "relative_intensity": null, "raman_active": true, "kinetic_energy": "O 96%"}, {"frequency_cm-1": 318, "symmetry": "E2u", "relative_intensity": null, "raman_active": false, "kinetic_energy": "O 95%", "motion": "stretches Pb–O"}, {"frequency_cm-1": 319, "symmetry": "A1g", "relative_intensity": null, "raman_active": true, "kinetic_energy": "O 96%"}, {"frequency_cm-1": 322, "symmetry": "E2g", "relative_intensity": null, "raman_active": true, "kinetic_energy": "O 97%"}, {"frequency_cm-1": 328, "symmetry": "B2g", "relative_intensity": null, "raman_active": false, "kinetic_energy": "O 92%"}, {"frequency_cm-1": 332, "symmetry": "E1u (⊥ c)", "relative_intensity": 2, "raman_active": false, "kinetic_energy": "O 96%", "motion": "stretches Pb–O"}, {"frequency_cm-1": 363, "symmetry": "E2u", "relative_intensity": null, "raman_active": false, "kinetic_energy": "O 96%"}, {"frequency_cm-1": 363, "symmetry": "A2u (∥ c)", "relative_intensity": 25, "raman_active": false, "kinetic_energy": "O 82%, Pb 17%", "motion": "stretches Pb–O"}, {"frequency_cm-1": 375, "symmetry": "E1u (⊥ c)", "relative_intensity": 2, "raman_active": false, "kinetic_energy": "O 97%"}, {"frequency_cm-1": 387, "symmetry": "B1g", "relative_intensity": null, "raman_active": false, "kinetic_energy": "O 99%", "motion": "stretches Pb–O"}, {"frequency_cm-1": 388, "symmetry": "A2g", "relative_intensity": null, "raman_active": false, "kinetic_energy": "O 99%", "motion": "stretches Pb–O"}, {"frequency_cm-1": 435, "symmetry": "E1g", "relative_intensity": null, "raman_active": true, "kinetic_energy": "O 99%", "motion": "stretches Pb–O"}, {"frequency_cm-1": 441, "symmetry": "E2g", "relative_intensity": null, "raman_active": true, "kinetic_energy": "O 99%", "motion": "stretches Pb–O"}, {"frequency_cm-1": 454, "symmetry": "A1u", "relative_intensity": null, "raman_active": false, "kinetic_energy": "O 100%", "motion": "stretches Pb–O"}, {"frequency_cm-1": 454, "symmetry": "B2u", "relative_intensity": null, "raman_active": false, "kinetic_energy": "O 100%", "motion": "stretches Pb–O"}, {"frequency_cm-1": 469, "symmetry": "B1u", "relative_intensity": null, "raman_active": false, "kinetic_energy": "O 88%", "motion": "stretches Pb–O"}, {"frequency_cm-1": 477, "symmetry": "A1g", "relative_intensity": null, "raman_active": true, "kinetic_energy": "O 100%", "motion": "stretches Pb–O"}, {"frequency_cm-1": 482, "symmetry": "B2g", "relative_intensity": null, "raman_active": false, "kinetic_energy": "O 96%", "motion": "stretches Pb–O"}]}, "ground_state": {"method": "r²SCAN", "program": "dft", "energy_above_hull_meV_per_atom": 0, "magnetic_order": "none"}, "notes_on_the_results": {"notes": ["By symmetry, the optical modes are 3A1g + 5E1g + 6E2g, seen in Raman spectra alone; 4A2u + 6E1u, seen in infrared spectra alone; and A1u + 3A2g + 2B1g + 5B1u + 3B2g + 2B2u + 6E2u, seen in neither.", "The Born charges, as means over directions and each element's atoms, are 1.20 for K, 3.84 for Pb and −2.08 for O. A line's dipole needn't follow from the mean Born charges, since their principal values run from 0.73 to 1.65 for K, from 2.31 to 4.60 for Pb and from −2.81 to −1.58 for O.", "The remaining notes are on the crystal's structure and ground state.", "Learned potentials relaxed some other structures of this formula and put them higher, and DFT didn't calculate them, so one may still be lower."]}, "run_times": {"this_property": ["r²SCAN DFPT Γ-point phonons, permittivity and Born charges with their ground state (24 atoms, 75 k-points, further k-points of its own for the field's response): 70 s on 16 vCPUs (AMD EPYC)."]}}